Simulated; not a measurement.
{"formula": "FeZn2Ga", "space_group": "I4/mmm", "property": "magnetocrystalline anisotropy and orbital moments", "method": {"name": "r²SCAN with spin–orbit coupling, in the projected form, by second variation, summed by tetrahedra", "program": "dft", "known_error": "On 20 ferromagnetic metals in our tests, given their measured structures and orders, it had the measured easy direction for 16 and the anisotropy constant within a factor of two for 10, but another order can reverse its sign. r²SCAN has no unique form for spins that can tilt. On 60 random magnets with small cells, in the DFT code but with smearing, older PAW data and coarser k-meshes, the spin–orbit part in its multicollinear form, which we trust less, differed from the projected form's by a median of 21%, and had the other sign for 6. In the projected form, second variation came within 10% of self-consistent runs for 56 of the 58 of those that had both."}, "notes": ["These values belong to the calculated collinear order, which may well not be the real one, and another order would have others.", "The anisotropy is for 0 K, and includes the dipolar energy. We haven't tested the orbital moments against measurements.", "The remaining notes are on the crystal's structure and ground state.", "r²SCAN puts the magnetic metals Cr, Fe and Co too low in energy beside many of their compounds, so one that has been made can seem unstable, most of all where that element is among its competing phases.", "r²SCAN can give a metal moments that are too large, or that the real one lacks, and can choose the wrong order."], "caution": "The crystal's structure or ground state is in some doubt; see the notes after the results.", "values": {"anisotropy_constant_MJ_per_m3": 0.23, "anisotropy_energy_meV_per_magnetic_atom": 0.075, "easy_axis": "c", "direction_is_clear_of_the_k_point_error": true, "orbital_moments_μB": {"spins along c": {"Fe": 0.048, "Ga": -0.005}, "spins along a": {"Fe": 0.053, "Ga": -0.001}}}, "structure": {"cell": {"a": 3.612, "c": 8.13}, "sites": [["Fe", "2a", 0, 0, 0], ["Zn", "4d", 0, 0.5, 0.25], ["Ga", "2b", 0, 0, 0.5]], "relaxed_in": "r²SCAN", "starting_structure": "a calculated one from the Alexandria database"}, "ground_state": {"method": "r²SCAN", "program": "dft", "energy_above_hull_meV_per_atom": 64, "magnetic_order": "antiferromagnetic"}, "notes_on_the_results": {"notes": ["In the calculated order, spins are parallel out to 3.61 Å, and opposed in all of the Fe–Fe pairs at 4.80 Å and in none at 5.11 Å. The real crystal's pattern can be another.", "Spin–orbit coupling is added to the collinear state by second variation. In r²SCAN the spin moments within atomic spheres are Fe ±2.24, Ga ±0.06 μB.", "The easy axis is c. Spins at right angles to it, along a, cost 0.075 meV per magnetic atom more, so K = 0.226 MJ/m³, to within about 0.015 from the k-points and how they are summed.", "In meV per magnetic atom, the energy along a less that along c is made of +0.096 from spin–orbit coupling in second variation with smearing, +0.010 from removing the smearing and −0.032 from the dipolar fields between the atoms (without a sample's shape). Half the change in each element's spin–orbit energy is Fe +0.047, Zn +0.021, Ga +0.028. That splits what two elements cause together equally between them, and would add up to the first part if second order were exact.", "Orbital moments are means over a site's atoms, projected on orthogonalised (Löwdin) atomic orbitals, in second variation, and positive where parallel to the atom's spin.", "The dipolar part is summed over the spin density of the run without spin–orbit coupling. It leaves out each atom's field on itself, taking an atom to be all the points that lie nearest to it.", "In its projected form, r²SCAN sees the spin density only along the direction that is being tested, so a tilt of the spins away from that direction has no exchange field.", "The finest k-mesh has 3,456 points. The directions' energies are summed on it by tetrahedra, which have no smearing but converge more slowly with the k-mesh. The density, the spin and orbital moments and the elements' shares have a Gaussian smearing of 0.1 eV. The PAW data and the cutoff, of 561 eV, are the defaults of the DFT code.", "The remaining notes are on the crystal's structure and ground state.", "The crystal's relaxation moved far from the starting structure.", "The crystal's relaxation began in space group Immm with 4 atoms in the primitive cell, and ended within 0.03 Å of the higher symmetry of space group I4/mmm."]}, "run_times": {"this_property": ["r²SCAN single point (8 atoms, 432 k-points, spin-polarised): 12 s on 4 vCPUs (Intel Xeon).", "NumPy and SciPy, dipolar sum over the spin density: 3 s on 4 vCPUs (Intel Xeon).", "r²SCAN single point with force-theorem magnetic anisotropy, continued from the converged state (8 atoms, 432 k-points, 3,456-point k-mesh for the non-self-consistent bands, spin-polarised): 2.1 min on 4 vCPUs (Intel Xeon).", "Together these used 9.6 vCPU-minutes."]}}